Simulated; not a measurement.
{"formula": "SrMnHfN3", "space_group": "P2_1/m", "property": "orbital make-up of the electronic states", "method": {"name": "r²SCAN, with Löwdin's projections of the states", "program": "our DFT code", "known_error": "In our tests on 61 crystals, our DFT code and VASP agreed within 0.05 eV on a centre and 1 point on a share nine times in ten, but another choice of orbitals often changes a share by 10 to 60% of itself, and typically moves a centre by 0.1 eV, or by 0.3 for an early metal's d and 0.7 for a metal's p."}, "notes": ["Our DFT code projects the states on free atoms' orbitals, made orthogonal by Löwdin's method, and our own script averages over energy, so counts and shares are approximate.", "A shell's centre is the mean energy of the middle 80% of its filled states, over all its element's atoms, and its marks are the means around their 10% and 90% points. Its count includes its share of the bonds, so a formally empty shell has one too.", "What a shell has below the lowest energy that is counted, as in the 2s bands of N, O and F, is left out, so its count can be short.", "Energies are from the valence-band top, and states are counted down to −12 eV. A shell may have gaps between its marks, so its centre is a mean and needn't be a level. Weight in a distant band can pull a mark far out, and the centre too.", "The shares of the highest filled and the lowest empty state are means over any states that are degenerate with them. Those within 0.3 eV can differ, since a flatter band nearby can outweigh that state.", "The rest of the states lies in shells that aren't named, such as most elements' outer s, or in no orbital, as between the atoms. Most metals' empty p shells aren't projected on, so their neighbours' counts and shares take in part of that weight.", "The empty d shell of Sr is projected on for the shares, and not for the counts.", "The d shell of Sr is wide enough to take in part of the neighbours' states, so its weight in the filled states can be too high.", "These states are calculated without spin–orbit coupling, which would split Hf 5d.", "The remaining notes are on the crystal's structure and ground state.", "r²SCAN can choose the wrong magnetic order, or give one to a crystal that really has none."], "caution": "The crystal's structure or ground state is in some doubt; see the notes after the results.", "values": {"filled_shells": {"Mn 3d": {"electrons_per_atom": 5.3, "centre_eV": -3.48, "lower_mark_eV": -6.2, "upper_mark_eV": -0.9}, "Hf 5d": {"electrons_per_atom": 2.0, "centre_eV": -3.85, "lower_mark_eV": -5.4, "upper_mark_eV": -2.1}, "N 2p": {"electrons_per_atom": 4.3, "centre_eV": -3.74, "lower_mark_eV": -5.9, "upper_mark_eV": -1.6}}, "shares_within_0.3_eV_of_the_valence_band_top_percent": {"Mn 3d": 51, "N 2p": 38, "Hf 5d": 6, "Sr 4d": 2, "the rest": 3}, "shares_within_0.3_eV_of_the_conduction_band_bottom_percent": {"Mn 3d": 47, "N 2p": 33, "Sr 4d": 8, "Hf 5d": 5, "the rest": 7}, "shares_of_the_highest_filled_state_percent": {"Mn 3d": 47, "N 2p": 46, "Hf 5d": 3, "Sr 4d": 2, "the rest": 3}, "shares_of_the_lowest_empty_state_percent": {"Mn 3d": 36, "N 2p": 33, "Hf 5d": 11, "Sr 4d": 10, "the rest": 9}}, "structure": {"cell": {"a": 7.016, "b": 3.436, "c": 7.839, "beta": 104.54}, "sites": [["Sr", "2e", 0.1871, 0.25, 0.1952], ["Mn", "2e", 0.0852, 0.25, 0.6059], ["Hf", "2e", 0.6551, 0.25, 0.1387], ["N", "2e", 0.1303, 0.25, 0.8553], ["N", "2e", 0.5534, 0.25, 0.8633], ["N", "2e", 0.8314, 0.25, 0.435]], "relaxed_in": "r²SCAN", "starting_structure": "a calculated one from the Alexandria database"}, "ground_state": {"method": "r²SCAN", "program": "our DFT code", "energy_above_hull_meV_per_atom": 100, "magnetic_order": "antiferromagnetic"}, "notes_on_the_results": {"notes": ["The remaining notes are on the crystal's structure and ground state.", "Calculated moments can open a gap as narrow as this crystal's in one that is really a metal, as r²SCAN's do in TaSe₂, though a real gap may also be wider."]}, "run_times": {"this_property": ["Our DFT code, r²SCAN single point with density of states, 2 runs (12 atoms, 180 k-points, 1,024-point k-mesh for the density of states, spin-polarised): 2.0 to 2.3 min each on 16 vCPUs (AMD EPYC).", "Of these, the runs added for the analysis of the shells (methods run: r²SCAN) used 37 vCPU-minutes.", "Of these, the runs added for the analysis of the band edges (methods run: r²SCAN) used 31 vCPU-minutes.", "A calculation may also rest on runs that weren't added for it."]}}